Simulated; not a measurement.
{"formula": "Y4SiSe3", "space_group": "I4/mmm", "property": "pair of antisites", "of": {"defect": "Si and Y on each other's sites", "charge": 0}, "method": {"name": "r²SCAN supercell, relaxed in a fixed cell", "program": "dft", "known_error": "It wasn't checked against measurement; in our tests larger cells changed it by up to 0.52 eV, and may change it by more where the two atoms aren't neighbours or leave their sites."}, "notes": ["Two nearby atoms of unlike elements, from among Si and Y, were exchanged in a supercell of 48 atoms that repeats every 10.8 Å, and all atoms were relaxed in the fixed cell.", "An element's sites are numbered in the order in which the structure lists them."], "structure": {"cell": {"a": 5.776, "c": 11.647}, "sites": [["Y", "4c", 0, 0.5, 0], ["Y", "4e", 0, 0, 0.24], ["Si", "2a", 0, 0, 0], ["Se", "2b", 0, 0, 0.5], ["Se", "4d", 0, 0.5, 0.25]], "relaxed_in": "r²SCAN", "starting_structure": "a calculated one, made by putting other elements into a structure from the Materials Project or the Crystallography Open Database and relaxing it with the learned potential PET-OMat"}, "values": {"energy_to_exchange_two_nearby_atoms_eV": 9.73}, "ground_state": {"method": "r²SCAN", "program": "dft", "energy_above_hull_meV_per_atom": 0, "magnetic_order": "none"}, "notes_on_the_results": {"notes": ["The cheapest pair that stays exchanged is Si–Y2 (5.08 Å), whose exchange takes 9.73 eV.", "The mean distance to the atoms that were nearest to each site goes from 2.86 to 3.23 Å with Y on Si's site (6 Y, which end at 2.84 to 3.63 Å) and from 2.90 to 3.07 Å with Si on Y2's site (1 Si and 5 Se, which end at 2.23 to 3.86 Å). Those atoms are each site's nearest before the swap, and needn't be so afterwards. The distances that shorten by 0.4 Å or more, to under 3.6 Å, are 2 Se–Y from 4.10 to 3.00 Å, 1 Si–Si from 2.80 to 2.23 Å, 1 Se–Y from 4.08 to 3.16 Å, 2 Si–Y from 4.02 to 3.44 Å and 2 Si–Y from 4.02 to 3.53 Å. In all, 1 Si and 1 Y move by 0.8 to 1.2 Å.", "One Y lies 6.4 Å away, about as far as the supercell reaches, yet its bond to one Se, which is 4.9 Å from the defect, goes from 3.03 to 2.87 Å. So the distortion may be that of the defect and its copies together, and a lone one's may differ. A learned potential (PET-OMat) gave DFT its first guess, and found no other low minimum by pushing the atoms around this pair, leaving aside any in which it goes back. Si–Y1 (2.89 Å) and Si–Y2 (2.80 Å) don't count, since on relaxing one of the two atoms goes back to its own site. But the exchange of Si–Y2 (2.80 Å) then leaves another defect, with an atom of Si 3.3 Å from the nearest Si site. That takes only about 7.3 eV, on the relaxation's k-points and with no further check, so the crystal may disorder more easily than its swap suggests. Further pairs were relaxed only with that potential, which puts Si–Y1 (6.50 Å) and Si–Y1 (6.46 Å) higher, though it can misrank them."]}, "run_times": {"this_property": ["The learned potential PET-OMat, relaxations of a supercell with an antisite pair, 2 runs (48 atoms): 20 s (2 defect positions) and 67 s (3 defect positions) on 16 vCPUs.", "r²SCAN relaxation in a fixed cell, 4 runs (48 atoms, 18 k-points): from 50 s (4 steps) to 3.1 min (17 steps) on 16 vCPUs (AMD EPYC), summing to 6.7 min.", "r²SCAN single point, 2 runs: 28 s (8 atoms, 840 k-points) and 3.7 min (48 atoms, 140 k-points) on 16 vCPUs (AMD EPYC).", "r²SCAN single point (8 atoms, 108 k-points): 13 s on 4 vCPUs (AMD EPYC).", "Together these used 3.3 vCPU-hours.", "Its runs, timed or not, include those on the perfect crystal."]}}